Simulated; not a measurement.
{"formula": "LuFe2O4", "space_group": "R-3m", "property": "relaxed structure and ground state", "method": {"name": "vdW-DF-cx", "program": "VASP 6.6.1", "in_general": "The crystal is relaxed with density functional theory in VASP, a plane-wave PAW code, using vdW-DF-cx, a nonlocal van der Waals functional, with spin. DFT starts from a learned potential's guess (PET-MAD or PET-OMat) where that lies near the starting structure, and from the starting structure too where the guess goes far. A few collinear magnetic orders are tried wherever a moment survives, and the relaxation keeps the starting symmetry unless such an order lowers it. All this is at 0 K, for perfectly ordered crystals, without zero-point energy, spin–orbit coupling or a Hubbard U. VASP gives the energies, forces and stresses, and our own optimiser moves the atoms and the cell, with the stress corrected for the finite cutoff.", "caveats": ["This functional's exchange is a GGA's, which makes a magnetic insulator's gap far too narrow, or closes it. In our test rev-vdW-DF2 gave NiCl₂ 1.0 eV, where HSE06 gave 4.2.", "The ground state's runs didn't search the filling of the open d or f shell, so a state of lower energy, perhaps with a gap, may have been missed."]}, "notes": ["This functional's exchange is a GGA's, which makes a magnetic insulator's gap far too narrow, or closes it. In our test rev-vdW-DF2 gave NiCl₂ 1.0 eV, where HSE06 gave 4.2."], "caution": "Some of these results are doubtful; see the notes after them.", "structure": {"cell": {"a": 3.398, "c": 24.977}, "sites": [["Lu", "3a", 0, 0, 0], ["Fe", "6c", 0, 0, 0.2126], ["O", "6c", 0, 0, 0.1268], ["O", "6c", 0, 0, 0.2913]], "relaxed_in": "vdW-DF-cx", "starting_structure": "a calculated one from the Materials Project", "before_relaxation": {"space_group": "R-3m", "cell": {"a": 3.471, "c": 25.368}, "sites": [["Lu", "3a", 0, 0, 0], ["Fe", "6c", 0, 0, 0.2143], ["O", "6c", 0, 0, 0.1284], ["O", "6c", 0, 0, 0.293]]}}, "values": {"volume_Å3_per_atom": 11.9, "density_g_per_cm3": 6.99, "formation_energy_eV_per_atom": -2.081, "band_gap_eV": 0.0, "magnetic_order": "antiferromagnetic", "net_spin_moment_μB_per_formula_unit": 0.0, "largest_atomic_spin_moment_μB": 3.33}, "notes_on_the_results": {"notes": ["Relaxed LuFe₂O₄: space group R-3m, 7 atoms in the primitive cell, 11.90 Å³ per atom, 6.99 g/cm³", "Neighbours: Lu has 6 O at 2.23 Å [LuO₆ octahedron, angles 80 to 100°]. Fe has 5 O (4 at 1.97 and 1 at 2.14 Å) [FeO₅ trigonal bipyramid]. O1 has 4 Fe (3 at 1.97 and 1 at 2.14 Å). O2 has 1 Fe at 1.97 Å and 3 Lu at 2.23 Å. The shortest Fe–Fe distance is 3.02 Å, Lu–Lu 3.40 Å and Lu–Fe 3.60 Å.", "Formation energy: −2.081 eV per atom, from hcp Lu (space group P6_3/mmc), ferromagnetic bcc Fe (space group Im-3m) and O₂ molecules.", "Magnetism: undecided, since the states that were compared may fill their orbitals differently. The results here are for the one that ends lowest, which is antiferromagnetic, with no net moment. Spins are opposed in 1/3 of the Fe–Fe pairs at 3.02 Å and in 2/3 at 3.40 Å. The spins form alternating (012) layers, 2.9 Å apart. The moments within atomic spheres, whose radii are about 0.4 of each atom's shortest bond and so grow with it, are Fe ±3.33, O1 ±0.14, O2 ±0.09 μB.", "This is the lowest state found from 15 collinear starts. On the structure relaxed from parallel spins, rougher runs with fewer k-points give the states these energies in meV per Fe, by the share of Fe–Fe pairs that are opposed: 1/3 at 3.03 Å, 2/3 at 4.59 Å and 2/3 at 6.29 Å, −126; 1/3 at 3.03 Å, 2/3 at 4.59 Å and 1/3 at 6.29 Å, −125; this order (1/3 at 3.03 Å, all at 4.59 Å and 1/3 at 6.29 Å), −125; 1/3 at 3.03 Å, all at 4.59 Å and 2/3 at 6.29 Å, −124; parallel, 0; all at 3.03 Å, all at 4.59 Å and all at 6.29 Å, +35. With each relaxed and with the full k-points, this state lies 158 meV per Fe below parallel spins. The order that is lowest in the list ends 7.3 meV per Fe above this one. The list leaves out further states, from −75 up.", "This order drops a symmetry axis through the Fe ions, whose partly filled d level can then take a filling of its orbitals that parallel spins may have missed. So its difference from parallel spins may not be a coupling of the spins and isn't counted as one, and the order is in doubt.", "This order strains the crystal by up to 1.0% and shifts atoms by up to 0.10 Å, which is averaged out in the structure above. Before that averaging, Fe has 5 O at 1.95 to 2.15 Å.", "Band gap (vdW-DF-cx): none, as the valence and conduction bands overlap, by at least 0.15 eV. The density of states at the Fermi level, averaged over about 0.1 eV, is 0.21 per eV per atom."], "on_the_method": {"caveats": ["This order drops a symmetry axis through the Fe ions, whose partly filled d level can then take a filling of its orbitals that parallel spins may have missed. So its difference from parallel spins may not be a coupling of the spins and isn't counted as one, and the order is in doubt."]}}, "run_times": {"this_calculation": ["VASP, vdW-DF-cx single point, 19 runs: from 38 s (7 atoms, 64 k-points, spin-polarised, light settings) to 10 min (14 atoms, 400 k-points, spin-polarised) on 16 vCPUs, summing to 42 min.", "VASP, vdW-DF-cx single point, 3 runs (28 atoms, spin-polarised): from 7.0 min (64 k-points, light settings) to 48 min (200 k-points) on 32 vCPUs (Intel Xeon), summing to 71 min.", "The learned potential PET-OMat, finite-difference Hessian to precondition DFT's relaxation, 3 runs: from 7 s (7 atoms) to 10 s (28 atoms) on 4 vCPUs (Intel Xeon), summing to 26 s.", "VASP, vdW-DF-cx relaxation, 2 runs (spin-polarised): 5.7 min (7 atoms, 338 k-points, 5 steps) and 22 min (14 atoms, 120 k-points, 6 steps) on 16 vCPUs (Intel Xeon).", "VASP, vdW-DF-cx relaxation (28 atoms, 32 k-points, spin-polarised, 6 steps): 62 min on 32 vCPUs (Intel Xeon).", "VASP, vdW-DF-cx single point with band energies (14 atoms, 400 k-points, bands at 879 k-points, spin-polarised): 91 min on 16 vCPUs (Intel Xeon).", "Together these used 114 vCPU-hours."]}}